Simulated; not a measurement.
{"material": "amorphous Si₂₉Te₃₉S₃₂", "nominal_atomic_percent": {"S": 32.0, "Si": 29.0, "Te": 39.0}, "how_its_cells_were_made": "A learned potential (a NEP) cooled 6 melts of about 100 atoms (starting temperature 1200 K) at 0.7 K/ps, under 0.3 GPa, and another, PET-MAD, annealed them. VASP, in r²SCAN+rVV10 without spin, then relaxed each glass's atoms and volume at 0 K. The melts were cooled under a load, which was chosen to bring six trial glasses near their measured densities. So fast a quench leaves more disorder than a real glass has, and the composition may really crystallise or unmix.", "cell": "Number 4 of 6. One cell's values scatter about the glass's.", "atoms_in_the_cell": {"S": 32, "Si": 29, "Te": 39}, "structure": {"method": "A learned potential's quench, last relaxed in r²SCAN+rVV10 by our DFT code.", "cubic_cell_side_angstrom": 14.749, "positions_angstrom": {"S": [[12.42, 12.32, 10.42], [7.06, 2.51, 6.57], [3.98, 9.97, 1.58], [12.74, 7.08, 10.59], [4.91, 8.0, 8.25], [13.63, 0.76, 10.94], [6.52, 1.17, 2.51], [6.39, 8.53, 13.47], [13.47, 3.38, 8.73], [4.68, 14.62, 11.25], [1.52, 13.74, 10.74], [6.81, 1.51, 13.43], [13.02, 7.22, 14.09], [11.07, 9.59, 12.39], [0.73, 5.64, 0.97], [4.69, 12.85, 4.26], [4.63, 4.64, 7.99], [13.28, 4.02, 12.31], [14.31, 9.87, 12.15], [5.24, 6.09, 11.13], [1.13, 6.45, 12.16], [5.22, 9.24, 4.77], [7.68, 5.64, 8.46], [9.66, 0.71, 5.65], [9.21, 14.48, 0.81], [3.55, 10.86, 6.85], [1.72, 8.54, 14.57], [7.79, 8.47, 10.32], [10.75, 3.96, 6.67], [7.15, 8.64, 2.05], [6.93, 2.23, 10.13], [10.43, 3.44, 3.46]], "Si": [[4.73, 13.37, 9.48], [12.84, 2.71, 10.65], [7.4, 14.05, 1.86], [6.67, 0.57, 11.51], [6.28, 9.42, 9.09], [3.87, 10.92, 4.74], [2.45, 13.58, 8.78], [0.44, 4.45, 9.47], [12.8, 8.36, 12.3], [10.93, 2.36, 5.25], [4.09, 13.34, 2.21], [8.7, 0.51, 13.63], [7.51, 1.34, 8.31], [4.01, 6.59, 2.32], [14.18, 5.62, 11.19], [4.37, 0.9, 2.35], [13.09, 11.17, 8.71], [6.9, 7.26, 11.84], [5.14, 8.6, 2.74], [7.03, 7.31, 0.38], [0.88, 0.95, 10.16], [12.58, 11.12, 12.17], [0.39, 6.96, 14.08], [2.41, 10.49, 2.96], [1.9, 7.35, 1.59], [10.77, 5.06, 4.84], [6.56, 4.52, 7.03], [5.67, 6.18, 9.04], [1.7, 11.8, 7.41]], "Te": [[7.57, 10.2, 7.08], [12.61, 12.84, 14.0], [11.02, 9.67, 1.71], [3.46, 2.23, 0.41], [13.33, 1.55, 5.17], [8.52, 5.44, 12.5], [5.79, 12.72, 0.46], [3.35, 1.49, 4.59], [6.76, 5.5, 4.69], [13.78, 7.12, 6.77], [12.82, 0.21, 2.83], [10.32, 2.58, 10.69], [5.42, 5.35, 0.66], [13.16, 13.24, 7.26], [10.65, 2.06, 13.43], [13.38, 10.88, 1.03], [9.15, 6.94, 4.88], [9.41, 6.61, 0.08], [1.56, 0.93, 7.73], [8.01, 12.5, 3.82], [2.05, 3.07, 10.92], [9.43, 11.53, 8.57], [0.57, 10.02, 8.81], [5.1, 11.1, 10.59], [1.14, 0.89, 14.53], [1.68, 12.65, 1.87], [10.64, 12.62, 4.7], [0.34, 12.52, 5.43], [13.78, 2.09, 1.02], [1.34, 5.83, 7.59], [11.32, 9.94, 4.42], [1.66, 3.5, 3.95], [13.08, 6.04, 4.34], [3.43, 5.56, 4.54], [0.74, 8.69, 3.43], [11.3, 9.49, 8.19], [8.47, 13.59, 11.75], [10.06, 0.86, 8.18], [6.57, 13.79, 7.79]]}}, "density": {"method": "The volume that VASP's r²SCAN+rVV10 gave after the learned potential's quench.", "known_error": "It was about 4% under the measured density in 32 chalcogenide glasses and films.", "g_per_cm3": 3.53}, "thermal_conductivity": {"method": "Calculated by the harmonic theory of Allen and Feldman, in r²SCAN+rVV10 without spin, by our plane-wave PAW DFT code. That relaxed the cell's atoms again at its volume, to 0.003 eV/Å, and found its force constants by perturbation theory, at 300 eV and Γ. They were interpolated to 4×4×4 wavevectors, with the long-ranged forces of the Born charges. A mode's diffusivity sums its couplings to the others by the heat flux, and we gave that sum's delta function a Gaussian's standard deviation of 0.55 meV, which is four spacings of the lower half of the modes. The modes have Bose–Einstein statistics, and the structure is frozen at every temperature. Anharmonicity, the long free paths of sound waves, any electrons' heat and a film's interfaces are left out.", "known_error": "It usually reads low, and it failed its check on changes. For about 35 chalcogenide glasses and films at room temperature, it gave a median of about 0.75 of the measured value, and 0.6 to 1.15 for eight in ten. Most bulk selenides read about 0.7, as did Ge₂Sb₂Te₅, the best-measured film, while one laboratory's films and two Te-rich glasses mostly read high. It followed the changes among bulk Ge–Ga–Se glasses, but among like tellurides it did worse than assuming none. Other temperatures are unchecked, and many such glasses soften or crystallise below 600 K.", "at_300_k_w_per_m_k": 0.132, "along_x_y_and_z_at_300_k_w_per_m_k": [0.124, 0.146, 0.126], "by_temperature_w_per_m_k": {"100 K": 0.112, "150 K": 0.121, "200 K": 0.127, "250 K": 0.13, "300 K": 0.132, "400 K": 0.135, "500 K": 0.136, "600 K": 0.137}}, "dielectric_response": {"method": "Perturbation theory in r²SCAN+rVV10 by our DFT code, on one shifted k-point, with the ions' part from the harmonic modes at Γ. One soft mode can dominate that part in a cell.", "known_error": "These weren't checked against measurements, and defect levels in a quenched cell's gap can inflate them. In 99 chalcogenide cells the electronic constant was a median 6% above that of a method in VASP, and the static one 9%.", "electronic_dielectric_constant": 6.35, "static_dielectric_constant": 8.33, "mean_born_charges_e": {"S": -1.56, "Si": 2.18, "Te": -0.34}}, "run_times": ["r²SCAN+rVV10 relaxation, perturbation theory with a field and Allen–Feldman sums in our DFT code (100 atoms): 668 s on 16 vCPUs (AMD EPYC)."]}